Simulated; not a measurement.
{"formula": "Y8IrGa2", "space_group": "C2/m", "property": "Mössbauer parameters", "of": {"nucleus": "193Ir"}, "method": {"name": "r²SCAN", "program": "dft", "known_error": "These runs use's own PAW data, which differ from the ground state's."}, "notes": ["Spin–orbit coupling is left out, which can move the gradients at and beside Ir. In our tests it moved some heavy elements' by next to nothing, and Bi's in Bi₂Se₃ by over half."], "structure": {"cell": {"a": 18.785, "b": 4.933, "c": 6.58, "beta": 104.09}, "sites": [["Y", "4i", 0.0878, 0, 0.4473], ["Y", "4i", 0.1539, 0, 0.9844], ["Y", "4i", 0.2882, 0, 0.6714], ["Y", "4i", 0.4728, 0, 0.2082], ["Ir", "2a", 0, 0, 0], ["Ga", "4i", 0.3158, 0, 0.2465]], "relaxed_in": "r²SCAN", "starting_structure": "a calculated one from the Alexandria database"}, "values": {"sites": {"Ir": {"isomer_shift_mm_per_s": 2.52, "quadrupole_splitting_mm_per_s": -0.58, "Vzz_1e21_V_per_m2": -3.72, "asymmetry": 0.2, "Vzz_axis": "at 33° to its shortest bond (to Y)"}}}, "ground_state": {"method": "r²SCAN", "program": "dft", "energy_above_hull_meV_per_atom": 73, "magnetic_order": "none"}, "notes_on_the_results": {"notes": ["The parameters are for atoms at rest. Velocities are for the γ ray of 73 keV. The splitting has the sign of eQVzz, for the ground level's tabulated quadrupole moment Q of +751 mb (Stone, IAEA, INDC(NDS)-0833, 2021).", "By Löwdin's projections in the DFT code, Ir's d orbitals hold 8.12 electrons, and dxy + dx²−y² − (dxz + dyz)/2 − dz² is +0.03, with z along the axis of Vzz. These counts move charge from anions to cations, so they compare only between sites with like neighbours, and to about 0.03 electron. A positive imbalance makes Vzz more positive, but uneven p orbitals, which aren't counted, often outweigh it.", "The isomer shift is against Ir metal, from the density at the nucleus by a straight line that is fitted to the measured shifts of 7 sites. So few sites make the known error itself unsure, and five of them are complex ions, which we calculated in salts of our own choice."]}, "run_times": {"this_property": ["r²SCAN single point with electric field gradients (11 atoms, 756 k-points): 92 s on 4 vCPUs (Intel Xeon).", "r²SCAN single point with electric field gradients on a coarser k-mesh as a check (11 atoms, 320 k-points): 83 s on 4 vCPUs (Intel Xeon).", "r²SCAN single point (11 atoms, 320 k-points): 17 s on 16 vCPUs (AMD EPYC).", "Together these used 16 vCPU-minutes."]}}